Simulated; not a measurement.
{"formula": "Rb2YTe3O12", "space_group": "R-3m", "property": "a calculation that gave no result", "of": {"calculation": "magnetocrystalline anisotropy", "settings": {"functional": "r2SCAN", "self-consistent": false}}, "method": {"name": "magnetocrystalline anisotropy, for the crystal as relaxed in r²SCAN", "program": "dft"}, "notes": ["The remaining notes are on the crystal's structure and ground state.", "Without a U, r²SCAN can turn an insulating oxide or halide with moments into a metal.", "r²SCAN can give a metal moments that are too large, or that the real one lacks, and can choose the wrong order."], "caution": "The crystal's structure or ground state is in some doubt; see the notes after the results.", "structure": {"cell": {"a": 7.32, "c": 18.592}, "sites": [["Rb", "6c", 0, 0, 0.3794], ["Y", "3a", 0, 0, 0], ["Te", "9d", 0.5, 0, 0.5], ["O", "18h", 0.1316, 0.8684, 0.1809], ["O", "18h", 0.1452, 0.8548, 0.9322]], "relaxed_in": "r²SCAN", "starting_structure": "a calculated one from the Alexandria database"}, "ground_state": {"method": "r²SCAN", "program": "dft", "energy_above_hull_meV_per_atom": 47, "magnetic_order": "ferromagnetic", "kind_of_order_is_decided_in_this_method": false}, "notes_on_the_results": {"notes": ["The anisotropy is not settled, since in r²SCAN the moments shrink to 0.09 μB or less, from 0.10 in the ground state.", "The remaining notes are on the crystal's structure and ground state.", "The magnetic order is undecided, since the lowest states are too close to rank with confidence.", "The ground state's Fermi level lies about 0.2 eV below a gap of about 2.3 eV, with 1 hole between them for every 18 atoms."]}, "run_times": {"this_calculation": ["r²SCAN single point with force-theorem magnetic anisotropy (18 atoms, 5×5×5 k-mesh, spin-polarised): 25 s on 16 vCPUs (AMD EPYC)."]}}